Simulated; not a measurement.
{"formula": "LaMoO4", "space_group": "P4/nbm", "property": "altermagnetism and spin splitting", "method": {"name": "r²SCAN+U (U = 2.7 eV on Mo)", "program": "dft", "known_error": "Its classing of a given order agreed with a second analysis for all 137 antiferromagnets in our tests, so it is as sure as the calculated order and structure."}, "notes": ["These values belong to the calculated collinear order, which may well not be the real one, and another order would have others.", "In the calculated order, spins are opposed in all of the Mo–Mo pairs at 4.03 Å and in none at 5.17 Å. The real crystal's pattern can be another.", "The remaining notes are on the crystal's structure and ground state.", "The gap in r²SCAN+U may be too narrow, but a U on Mo or W can also open a gap in a crystal that is really a metal.", "r²SCAN+U can choose the wrong magnetic order, or give one to a crystal that really has none.", "A U can give moments to a compound with one d electron that really has none, as it does the metal SrVO₃, and VO₂, whose ions really pair."], "caution": "The crystal's structure or ground state is in some doubt; see the notes after the results.", "values": {"is_altermagnet": false, "largest_spin_moment_within_a_sphere_μB": 0.47}, "structure": {"origin_choice": 2, "cell": {"a": 5.697, "c": 5.173}, "sites": [["La", "2a", 0.25, 0.25, 0], ["Mo", "2d", 0.75, 0.25, 0.5], ["O", "8m", 0.0773, 0.9227, 0.2626]], "relaxed_in": "r²SCAN+U (U = 2.7 eV on Mo)", "starting_structure": "a calculated one from the Alexandria database"}, "ground_state": {"method": "r²SCAN+U", "program": "dft", "energy_above_hull_meV_per_atom": 38, "magnetic_order": "antiferromagnetic"}, "notes_on_the_results": {"notes": ["It isn't an altermagnet, since an inversion takes one spin's atoms to the other's, which makes the two spins' bands the same at every k-point. None of the orders that were searched is one.", "The remaining notes are on the crystal's structure and ground state.", "The crystal's relaxation began in space group Pnc2 with 12 atoms in the primitive cell, and ended within 0.03 Å of the higher symmetry of space group P4/nbm.", "Another structure of this formula, one from Alexandria in space group C2/c, lies 28 meV per atom below the crystal."]}}